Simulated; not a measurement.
{"formula": "BiRuO4", "space_group": "P2_1/c", "property": "magnetic ordering temperature, exchange couplings and magnons", "method": {"name": "r²SCAN linear response, with a classical Monte Carlo", "program": "The DFT code and UppASD 6.0.2"}, "notes": ["The spins are turned slightly, with all the electrons free to relax, and the energy is mapped on E = −Σ J e·e over pairs of unit vectors, so a positive J favours parallel spins.", "The magnons are from linear spin-wave theory without anisotropy.", "The Curie–Weiss temperature is much rougher than an ordering temperature, and can have the wrong sign where couplings compete.", "A coupling's neighbours are the number of such pairs that an atom of its first site has, on average.", "With the same couplings, quantum spins S would have mean-field and Curie–Weiss temperatures (S + 1)/S times as large as these classical ones.", "An element's sites are numbered as they come in the structure.", "The values leave out spin–orbit coupling.", "The remaining notes are on the crystal's structure and ground state.", "The ground state's band edges weren't searched for again with spin–orbit coupling, so its gap with that may be too wide. The ground state's two gaps alone don't show whether spin–orbit coupling has inverted the bands.", "The magnetic orders were compared without spin–orbit coupling, which is strong on Ru, and can change which is lowest.", "r²SCAN can choose the wrong magnetic order, or give one to a crystal that really has none."], "caution": "The crystal's structure or ground state is in some doubt; see the notes after the results.", "values": {"neel_temperature_K": 244, "mean_field_temperature_K": 378, "curie_weiss_temperature_K": -447, "model_keeps_the_order": true, "magnon_bandwidth_meV": 96, "fastest_magnon_speed_km_per_s": 43, "slowest_magnon_speed_km_per_s": 20, "mean_spins_with_what_they_induce_μB": {"Ru": 2.47}, "chief_couplings": [{"pair": "Ru–Ru", "distance_Å": 3.65, "neighbours": 2, "spins": "opposed", "J_meV": -13.7}, {"pair": "Ru–Ru", "distance_Å": 3.78, "neighbours": 2, "spins": "opposed", "J_meV": -27.1}, {"pair": "Ru–Ru", "distance_Å": 5.47, "neighbours": 2, "spins": "parallel", "J_meV": -5.1}, {"pair": "Ru–Ru", "distance_Å": 5.88, "neighbours": 2, "spins": "parallel", "J_meV": -3.4}, {"pair": "Ru–Ru", "distance_Å": 6.07, "neighbours": 1, "spins": "opposed", "J_meV": -8.8}, {"pair": "Ru–Ru", "distance_Å": 6.79, "neighbours": 2, "spins": "opposed", "J_meV": -4.9}]}, "structure": {"cell": {"a": 7.479, "b": 5.467, "c": 7.552, "beta": 101.43}, "sites": [["Bi", "4e", 0.164, 0.2181, 0.3904], ["Ru", "4e", 0.3353, 0.7344, 0.2031], ["O", "4e", 0.1096, 0.5299, 0.1792], ["O", "4e", 0.1791, 0.0026, 0.134], ["O", "4e", 0.3297, 0.6564, 0.9502], ["O", "4e", 0.4429, 0.0881, 0.7875]], "relaxed_in": "r²SCAN", "starting_structure": "a calculated one from the Alexandria database"}, "ground_state": {"method": "r²SCAN", "program": "dft", "energy_above_hull_meV_per_atom": 0, "magnetic_order": "antiferromagnetic"}, "notes_on_the_results": {"notes": ["In this calculation it is an insulator. The moment on O2 (0.15 μB) counts as induced, and not as a spin. Induced moments are by Hirshfeld's partitioning.", "All of one atom's couplings add up to: Ru +97.7 meV. In such a sum each counts as positive where it favours this order. The model fades them out between 7 and 14 Å, and each sum is of the faded ones, though the chief couplings are given whole. In the model, parallel spins lie 107 meV per spin above this order, with the structure held.", "In the model this order is stable against every small turn, so no spiral, canting or other order lies lower.", "The response is on a k-mesh of 50 points, with a smearing of 0.05 eV.", "Moments on 4d and 5d elements, here Ru, often shrink when they're turned far, which this model leaves out.", "The remaining notes are on the crystal's structure and ground state.", "Without a U, the gap in r²SCAN of a compound with moments on an open d shell can be several times too narrow."]}, "run_times": {"this_property": ["r²SCAN single point (48 atoms, 32 k-points, spin-polarised, light settings): 29 s on 16 vCPUs (AMD EPYC).", "r²SCAN single point with exchange couplings (48 atoms, 50 k-points, spin-polarised): 18 min on 16 vCPUs (Intel Xeon).", "UppASD, classical Heisenberg Monte Carlo temperature scan with the model's ground state and spin waves (8 spins and 588 couplings per cell, supercells of some thousands of spins): 2.6 min on 2 vCPUs (AMD EPYC).", "Together these used 5.1 vCPU-hours."]}}